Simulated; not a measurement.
{"formula": "Cu3(OH)2F4", "space_group": "P2_1/c", "property": "refractive index and optical absorption", "method": {"name": "r²SCAN by independent particles, moved to HSE06's gap, without excitons, local fields, phonons or spin–orbit coupling", "program": "dft", "known_error": "We have no test on magnets, and in our tests on 54 other crystals with direct gaps over 1.2 eV, it missed the refractive index measured below the gap by 3% on average."}, "notes": ["The onsets share the error of HSE06's gap. In our tests on nine magnetic oxides of copper, HSE06's gap was always wider than the measured one, by 1.4 eV on average.", "The remaining notes are on the crystal's structure and ground state.", "r²SCAN can choose the wrong magnetic order, or give one to a crystal that really has none."], "caution": "Some of these results are doubtful; see the notes after them.", "values": {"refractive_index_at_long_wavelengths": 1.65, "electronic_permittivity": 2.73, "refractive_index_at_589_nm": 1.68, "refractive_index_at_589_nm_by_polarisation": {"along b": 1.64, "nearly perpendicular to the bc plane": 1.68, "at 4° from c": 1.71}, "birefringence_at_long_wavelengths": 0.067, "birefringence_at_589_nm": 0.075, "abbe_number": 34, "onset_of_direct_absorption_at_1_per_μm_eV": 4.77, "onset_above_band_gap_eV": 0.22, "onset_of_direct_absorption_at_10_per_μm_eV": 4.87, "direct_absorption_at_589_nm_per_μm": 0, "efficiency_of_an_ideal_solar_cell_0.5_μm_thick_by_direct_absorption_percent": 0.0}, "structure": {"cell": {"a": 5.537, "b": 4.802, "c": 9.802, "beta": 121.45}, "sites": [["Cu", "2a", 0, 0, 0], ["Cu", "4e", 0.3372, 0.0466, 0.8251], ["O", "4e", 0.3309, 0.1669, 0.0147], ["H", "4e", 0.3349, 0.1366, 0.5451], ["F", "4e", 0.045, 0.2021, 0.1823], ["F", "4e", 0.3275, 0.6362, 0.1501]], "relaxed_in": "r²SCAN", "starting_structure": "a measured one from the Crystallography Open Database"}, "ground_state": {"method": "r²SCAN", "program": "dft", "energy_above_hull_meV_per_atom": 0, "magnetic_order": "ferrimagnetic", "kind_of_order_is_decided_in_this_method": false}, "notes_on_the_results": {"notes": ["Every transition is moved up by 3.19 eV, which makes the least direct gap 4.61 eV, as in HSE06. The band gap in HSE06 is 4.55 eV, and without a phonon or the flip of a spin nothing is absorbed between the two.", "The transition across r²SCAN's least direct gap, at Γ, is forbidden or nearly so: its Kane energy 2|p|²/m is under 0.01 eV. No transition at that point up to 3.0 eV higher has a mean Kane energy of 1 eV.", "Some polarisation reaches 1 per μm at 4.73 eV, and at 4.81 eV all of them do, a spread of 0.09 eV. The first polarisation lies along b and the last at 49° from c, 90° apart.", "Up to 12 eV, the mean ε₂, smoothed, has peaks of 1.9 at 5.1 eV, 1.5 at 6.5 eV, 1.9 at 8.4 eV and 1.2 at 9.7 eV.", "The shift exceeds the gap that it corrects, so the strength of the absorption near the edge is uncertain. Where that absorption is strong, the index is uncertain too, even at long wavelengths. In a magnet one shift for all transitions is crude, and those within an ion's own shell, which colour many such crystals, are missing.", "The remaining notes are on the crystal's structure and ground state.", "The magnetic order is undecided, since the lowest states are too close to rank with confidence.", "Without a U, the gap in r²SCAN of a compound with moments on an open d shell can be several times too narrow."]}, "run_times": {"this_property": ["HSE06 single point with band energies (22 atoms, 36 k-points, bands at 5 k-points, spin-polarised): 64 s on 16 vCPUs (AMD EPYC).", "r²SCAN single point with independent-particle optics, 2 runs (22 atoms, 192 k-points, spin-polarised): 33 s (1 k-point for the optics, 27 empty bands) and 11 min (55 empty bands) on 16 vCPUs (AMD EPYC).", "Together these used 3.4 vCPU-hours."]}}